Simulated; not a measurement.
{"formula": "Y3Ru2Ge3", "space_group": "Cmcm", "property": "relaxed structure and formation energy", "method": {"name": "r²SCAN", "program": "dft", "known_error": "On alloys and other crystals with few anions or none in our tests, it missed measured formation enthalpies by 0.05 eV per atom and volumes by 1.5% on average. Its competing phases and elements may have used one too. Put on one zero, their energies agreed within 0.13 meV per atom in nine of ten, but about one magnetic run in fifty ended in another state."}, "notes": ["A learned potential took the relaxation's first steps, and DFT finished it. No distortion of lower symmetry was looked for, except any that an order of spins or orbitals brings, so the crystal may be unstable against one.", "The hull is built from a list of measured and predicted phases of these elements, in the same method. Most of those were relaxed by a learned potential and then loosely by DFT, which in a few left the potential's cell as it was.", "In our tests the cohesive energies of 22 transition metals missed by 0.4 eV per atom on average, and a compound carries its elements' errors in proportion.", "The states at the Fermi level are averaged over about 0.1 eV.", "A label such as Y1 counts that element's sites, in the structure's order.", "The formation energy is relative to hcp Y (ferromagnetic in r²SCAN, unlike the real metal; the moments lower it by about 40 meV per atom), hcp Ru and diamond Ge.", "Our list of phases has no other structure of this formula, so none was compared."], "values": {"formation_energy_eV_per_atom": -0.848, "energy_above_hull_meV_per_atom": 5, "cohesive_energy_eV_per_atom": 5.42, "band_gap_eV": 0.0, "states_at_fermi_level_per_eV_per_atom": 0.38, "unenhanced_sommerfeld_coefficient_mJ_per_K2_per_mol_of_atoms": 0.9, "density_g_per_cm3": 7.1, "volume_Å3_per_atom": 20.08, "magnetic_order": "none", "dimensions_of_bonding": 3, "is_polar": false, "nearest_neighbours_Å": {"Ru–Ge": 2.43, "Y–Ge": 2.94}, "neighbours": {"Y1": "5 Ge (2 at 2.94, 2 at 2.95 and 1 at 3.38 Å), 4 Ru at 3.25 Å and 6 Y (2 at 3.55 and 4 at 3.76 Å)", "Y2": "7 Ge at 3.01 to 3.43 Å, 4 Ru (1 at 3.08, 2 at 3.12 and 1 at 3.21 Å) and 5 Y at 3.55 to 3.84 Å", "Ru": "4 Ge (2 at 2.43, 1 at 2.50 and 1 at 2.69 Å), 6 Y at 3.08 to 3.25 Å and 2 Ru at 3.22 Å", "Ge1": "2 Ru at 2.69 Å and 7 Y (2 at 2.95, 4 at 3.01 and 1 at 3.38 Å)", "Ge2": "3 Ru (2 at 2.43 and 1 at 2.50 Å), 1 Ge at 2.80 Å and 5 Y (1 at 2.94, 2 at 3.04 and 2 at 3.18 Å) [1 more Y at 3.43 Å]"}, "lowest_mixture_of_other_formulas": [{"formula": "YRuGe", "space_group": "I4/mmm", "share_of_atoms": 0.562, "formation_energy_eV_per_atom": -0.809, "structure_is_from": "OQMD"}, {"formula": "Y3RuGe3", "space_group": "C2/m", "share_of_atoms": 0.438, "formation_energy_eV_per_atom": -0.909, "structure_is_from": "Alexandria"}], "energy_above_that_mixture_meV_per_atom": 5}, "structure": {"cell": {"a": 4.248, "b": 10.845, "c": 13.95}, "sites": [["Y", "4c", 0, 0.1457, 0.25], ["Y", "8f", 0, 0.4208, 0.1125], ["Ru", "8f", 0, 0.2863, 0.5819], ["Ge", "4c", 0, 0.8345, 0.25], ["Ge", "8f", 0, 0.1181, 0.0406]], "relaxed_in": "r²SCAN", "before_relaxation": {"source": "a calculated one from the Open Quantum Materials Database", "space_group": "Cmcm", "cell": {"a": 4.269, "b": 10.858, "c": 13.989}, "sites": [["Y", "4c", 0, 0.1451, 0.25], ["Y", "8f", 0, 0.4218, 0.1132], ["Ru", "8f", 0, 0.2865, 0.5825], ["Ge", "4c", 0, 0.835, 0.25], ["Ge", "8f", 0, 0.1167, 0.0405]]}}, "notes_on_the_results": {"notes": ["The relaxed crystal is itself among the listed phases, one built by analogy with a form of Tb₃Ru₂Ge₃.", "No lower state came from starting with parallel or opposed spins."]}, "run_times": {"relaxation_and_ground_state": ["r²SCAN single point, 3 runs (16 atoms): from 16 s (120 k-points, light settings) to 26 s (40 k-points, spin-polarised) on 4 vCPUs (AMD EPYC), summing to 62 s.", "r²SCAN single point, 9 runs: from 8 s (16 atoms, 120 k-points, spin-polarised, light settings) to 44 s (32 atoms, 90 k-points, spin-polarised, light settings) on 16 vCPUs, summing to 3.0 min.", "r²SCAN relaxation (16 atoms, 180 k-points, 7 steps): 22 s on 16 vCPUs (AMD EPYC).", "r²SCAN single point with band energies (16 atoms, 180 k-points, bands at 150 k-points): 13 s on 16 vCPUs (AMD EPYC).", "Together these used 62 vCPU-minutes."]}}